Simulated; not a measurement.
{"formula": "GeAsP", "space_group": "P2_1", "property": "lattice thermal conductivity", "of": {"temperature_K": 600}, "method": {"name": "the phonons' Boltzmann equation with three-phonon, four-phonon and isotope scattering, and wave-like tunnelling between branches, on forces from r²SCAN+rVV10", "program": "The DFT code, phono3py 4.13 and FourPhonon 1.3, with our own scripts for the force constants", "known_error": "In our test of r²SCAN+rVV10 near 300 K on 14 crystals of layers or chains, and none of molecules, it was typically a factor of 1.4 from the measured value, and mostly too high."}, "notes": ["As and P are ordered here on sites with like surroundings, over which a real sample may mix them at random. The conductivity is the ordered model's. Scattering by disorder is left out, so the disordered alloy's may be several times lower, above all where it mixes unlike masses.", "The conductivity is a mean over directions, for the perfect lattice as it is at 0 K, whether or not that survives to this temperature.", "The force constants were fitted to the forces in 244 randomly displaced supercells, with Born charges found by perturbation theory with r²SCAN.", "Across weak bonds the value is the least sure: in three layered crystals, other random supercells moved it by 11 to 24%, and the ratio of the best direction to the worst by up to 37%.", "The strongest bonds set the cubic forces' share, which says little of a loosely held atom.", "The carriers' medians are weighted by the heat that each mode carries, and that of the free path needn't be the product of the other two. These medians follow whichever modes still carry the heat, so more scattering can raise them.", "The carriers' speed along a direction is only its part that way, and the figures that name no direction are of the mean.", "Branches are counted from the lowest at each wavevector.", "The phonons' mesh has 2,197 wavevectors, and a listed mode's share of the heat is that of all its equivalent wavevectors together. The modes nearest Γ also stand for the longer waves that the mesh misses, so their shares, and those of the lowest frequencies, depend on the mesh.", "The grains' walls are taken to scatter every phonon. The values by axis within one grain include tunnelling.", "Wavevectors q are in the reciprocal axes of the conventional cell."], "caution": "The crystal's structure or ground state is in some doubt; see the notes after the results.", "structure": {"cell": {"a": 5.103, "b": 5.104, "c": 5.177, "beta": 89.97}, "sites": [["Ge", "2a", 0.2452, 0, 0.0001], ["As", "2a", 0.4068, 0.6559, 0.2918], ["P", "2a", 0.0837, 0.3329, 0.2686]], "relaxed_in": "r²SCAN+rVV10", "starting_structure": "a calculated one from the Alexandria database"}, "values": {"conductivity_W_per_m_K": 6.9, "conductivity_by_axis_W_per_m_K": {"a": 9.1, "b": 9.5, "c": 2.0}, "isotopically_pure_conductivity_W_per_m_K": 7.0, "conductivity_in_100_nm_grains_W_per_m_K": 3.5, "conductivity_by_axis_within_one_100_nm_grain_W_per_m_K": {"a": 4.5, "b": 5.0, "c": 0.94}, "frequency_below_which_heat_is_carried_in_100_nm_grains_cm-1": {"50%": 56, "90%": 120}, "percent_of_heat_by_the_lowest_three_branches_in_100_nm_grains": 83, "lattice_thermal_diffusivity_mm2_per_s": 3.8, "isochoric_heat_capacity_MJ_per_m3_K": 1.79, "heat_carriers": {"median_free_path_nm": 93, "median_speed_km_per_s": 2.6, "median_lifetime_ps": 30, "percent_of_heat_capacity_that_carries_half_the_heat": 0.63}, "heat_carriers_along_the_best_direction": {"median_speed_km_per_s": 2.1, "median_lifetime_ps": 27, "percent_of_heat_capacity_that_carries_half_the_heat": 0.45}, "heat_carriers_along_the_worst_direction": {"median_speed_km_per_s": 1.5, "median_lifetime_ps": 40, "percent_of_heat_capacity_that_carries_half_the_heat": 0.18}, "frequency_below_which_heat_is_carried_cm-1": {"50%": 41, "90%": 95}, "percent_of_heat_by_frequency_cm-1": {"0 to 20": 14, "20 to 40": 35, "40 to 60": 25, "60 to 80": 12, "80 to 100": 5, "100 to 120": 4, "120 to 140": 3, "over 140": 2}, "percent_of_heat_by_branch": {"1": 23, "2": 32, "3": 36, "4": 3, "5": 3, "6": 1, "7 to 18": 2}, "modes_that_carry_the_most_heat": [{"branch": 3, "at": "q = (0, 1/13, 0)", "equivalent_wavevectors": 2, "frequency_cm-1": 25, "speed_km_per_s": 4.8, "lifetime_ps": 210, "percent_of_heat": 3.8}, {"branch": 2, "at": "q = (1/13, 0, 0)", "equivalent_wavevectors": 2, "frequency_cm-1": 19, "speed_km_per_s": 3.7, "lifetime_ps": 300, "percent_of_heat": 3.2}, {"branch": 3, "at": "q = (1/13, 0, 0)", "equivalent_wavevectors": 2, "frequency_cm-1": 25, "speed_km_per_s": 4.9, "lifetime_ps": 160, "percent_of_heat": 3.0}, {"branch": 2, "at": "q = (0, 1/13, 0)", "equivalent_wavevectors": 2, "frequency_cm-1": 19, "speed_km_per_s": 3.6, "lifetime_ps": 260, "percent_of_heat": 2.7}, {"branch": 2, "at": "q = (1/13, 1/13, 0)", "equivalent_wavevectors": 4, "frequency_cm-1": 21, "speed_km_per_s": 2.9, "lifetime_ps": 210, "percent_of_heat": 2.3}, {"branch": 3, "at": "q = (1/13, 1/13, 0)", "equivalent_wavevectors": 4, "frequency_cm-1": 38, "speed_km_per_s": 5.2, "lifetime_ps": 54, "percent_of_heat": 2.0}, {"branch": 3, "at": "q = (0, 1/13, 1/13)", "equivalent_wavevectors": 4, "frequency_cm-1": 30, "speed_km_per_s": 4.4, "lifetime_ps": 76, "percent_of_heat": 2.0}, {"branch": 3, "at": "q = (1/13, 1/13, −1/13)", "equivalent_wavevectors": 4, "frequency_cm-1": 41, "speed_km_per_s": 4.8, "lifetime_ps": 47, "percent_of_heat": 1.3}], "heat_capacity_weighted_anharmonic_linewidth_percent_of_frequency": 1.3, "cubic_forces_at_classical_thermal_displacements_percent_of_harmonic": 21, "four_phonon_percent_of_heat_carrying_phonons_scattering": 11, "tunnelling_percent_of_conductivity": 0}, "ground_state": {"method": "r²SCAN+rVV10", "program": "dft", "energy_above_hull_meV_per_atom": 23, "magnetic_order": "none"}, "notes_on_the_results": {"notes": ["The conductivity would be 14% higher without four-phonon scattering, and 3% lower in the relaxation-time approximation.", "Our own correction for the longest sound waves, which phono3py's mesh samples poorly, gives 13% of the conductivity.", "By the fitted force constants, the lowest optical mode at Γ is 97 cm⁻¹, with 59% of its kinetic energy on Ge, 30% on As and 10% on P; and the lowest mode of the waves that double the cell, at q = (0, 0, 1/2), is 50 cm⁻¹, moving the atoms mostly along a, with 46% of its kinetic energy on Ge, 40% on As and 14% on P. A mode can be low because its atoms are heavy, so these shares needn't show which atom is held most loosely.", "A separate calculation of its harmonic spectrum, by frozen waves, found no imaginary mode at its own wavevectors.", "The remaining notes are on the crystal's structure and ground state.", "At its size, the gap in r²SCAN+rVV10 is typically 20 to 40% too narrow, by our tests, and can be under half the real one."]}, "run_times": {"this_property": ["Drawing of randomly displaced supercells: 2 s on 4 vCPUs (Intel Xeon).", "r²SCAN+rVV10 single point, 142 runs: from 7 s (24 atoms, 16 k-points) to 17 s (30 atoms, 24 k-points) on 16 vCPUs, summing to 23 min.", "r²SCAN+rVV10 single point, 106 runs: from 11 s (18 atoms, 18 k-points) to 22 s (24 atoms, 12 k-points) on 4 vCPUs (AMD EPYC), summing to 29 min.", "r²SCAN DFPT permittivity and Born charges with their ground state (6 atoms, 108 k-points, 400-point k-mesh for the density and further k-points of its own for the field's response): 38 s on 16 vCPUs (AMD EPYC).", "phono3py and FourPhonon, phonon Boltzmann transport with three-phonon scattering and randomly sampled four-phonon processes, after a fit of force constants to given forces (6 atoms, 2,197 three-phonon q-points): 6.1 min on 16 vCPUs (AMD EPYC).", "Together these used 9.8 vCPU-hours."]}}